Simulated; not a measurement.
{"material": "amorphous SiO₂/largely crystalline HfO₂ with an oxide layer of 75% Ti and 25% W", "family": "dipole layers between amorphous silica and largely crystalline hafnia", "design": {"dopant": "W", "codopant": "Ti", "share": 75}, "added_cations_1e14_per_cm2": {"Ti": 5.44, "W": 1.81}, "method": "Learned potentials made this structure. NEP89 quenched the two films, and PET-MAD relaxed them, and then, with every mass set to 25 u, melted the middle of the stack at 5000 K, held it at 3200 K for 4.5 ps, cooled it to 1400 K in 9 ps and then to 100 K, and relaxed it. r²SCAN at 500 eV (PAW, Γ point, dipole correction) then relaxed it for up to 12 steps, towards 0.12 eV/Å. Atoms tagged 0 stayed where the potentials put them, and those tagged 2 moved as one body. The undoped stacks' and crystalline oxides' values were calculated beforehand in the DFT code, with the same PAW files. A threshold shift is the vacuum step of a blank, which is the same stack with a layer of HfO₂, less this stack's.", "check_against_measurements": "This method missed its check: for six elements, differences between mean shifts were 0.32 V off, where 0.25 was allowed and predicting no change gives 0.44. That supports a large change's direction, and not its size. The other quantities are unchecked. Measured with Ti alone, in other stacks: about +0.25 V for 1 nm of its oxide (Maeng et al., Applied Physics Letters 96, 082905, 2010). No measured shift was compared for W.", "limits": "There is no silicon channel, gate metal or fixed charge, and the layer was put at the interface by hand. The potentials have no explicit long-range electrostatics. PET-MAD's energies favour large dipoles more than r²SCAN's do, so it probably exaggerates differences between layers. The slab's free faces can set its gap. The melt's height is fixed by an assumed volume for each oxide, which the added thickness mostly repeats.", "note": "This is one small glass. Its step scatters from glass to glass by 0.6 to 1.2 V, depending on the layer, so only the mean of many is a prediction. A state's shares are as the DFT code divides it among the atoms, and another division would give other shares.", "zero_of_the_shifts": "The blank only adds HfO₂ to HfO₂, which should shift nothing, yet its vacuum step lies 0.26 ± 0.05 V from that of the stack with no layer, for an unknown cause. So the zero of these shifts is unsure by about that much, and those from the blank were mostly more negative than the measured ones. This layer's mean shift is negative from the blank and positive from the stack with no layer, so the calculation doesn't show which way it moves a threshold.", "threshold_shift_of_all_cells_V": {"mean": -0.244, "standard_error": 0.078, "cells": 125, "mean_from_the_stack_with_no_layer": 0.011}, "r2SCAN": {"vacuum_step_hafnia_less_silica_eV": -1.23, "slab_gap_eV": 3.508, "highest_filled_state_shares": {"O": 0.95, "Si": 0.0, "Hf": 0.05, "Ti": 0.0, "W": 0.0}, "lowest_empty_state_shares": {"O": 0.26, "Si": 0.0, "Hf": 0.01, "Ti": 0.59, "W": 0.14}, "threshold_shift_V": 0.223, "largest_force_left_eV_per_angstrom": 0.064, "dopants": {"Ti": {"effective_coordination_number": 4.39, "oxygen_bond_angstrom": 1.87, "share_of_its_oxygens_on_Si": 0.1, "share_of_its_oxygens_on_Hf": 0.4}, "W": {"effective_coordination_number": 3.93, "oxygen_bond_angstrom": 1.807, "share_of_its_oxygens_on_Si": 0.0, "share_of_its_oxygens_on_Hf": 0.33}}, "Si_O_Si_bridges": 47, "oxygens_on_one_Si": 2, "O_O_bonds": 0}, "structure_from_the_learned_potentials": {"cell_angstrom": [10.5, 10.5, 29.0], "elements": "O Si O Si O O O O O O Si O Si O O O O Si O Si O O O Si O O Si O O O O Si Si Si O O Si O Si O O O O O O O Si Si Si O Si O Si Si O Si O O O O Si O Si Si O O O O O O Si O O Hf O O Hf Hf Hf Hf O Hf O O Hf O Hf Hf Hf Hf O Hf O O O Hf O O Hf Hf O O O O O O O O O O O Hf Hf O O O O O Hf O Hf Hf O Hf Hf O O O Hf O O O O O O O Hf O O O O O O O O O O O O Ti Ti O O O O O O Ti W O O O W O O O O Ti Ti Ti", "tags": "01110011101001001010010001100110000011100011000111010000011110111111101121121222211212222111122112211222212212121121222121121112222112111112121111111111111111111111111111", "positions_angstrom": [[3.092, 1.121, 7.378], [0.366, 8.692, 11.148], [5.391, 5.921, 9.482], [5.828, 9.12, 10.575], [2.183, 6.984, 5.587], [3.866, 6.94, 7.627], [1.762, 2.187, 9.415], [10.195, 8.197, 9.743], [2.831, 0.744, 11.329], [9.058, 6.115, 8.296], [2.856, 9.874, 10.456], [5.565, 9.463, 7.22], [1.804, 0.98, 8.343], [0.2, 5.737, 10.233], [3.583, 2.873, 5.564], [0.832, 9.074, 6.225], [9.425, 1.53, 9.77], [8.568, 6.41, 6.786], [1.968, 10.087, 9.121], [7.041, 9.083, 7.781], [3.903, 4.361, 7.861], [0.02, 7.534, 12.261], [1.005, 6.893, 7.898], [4.42, 4.039, 6.347], [9.868, 6.897, 5.896], [5.535, 7.78, 11.412], [6.882, 1.259, 11.612], [9.535, 0.22, 5.217], [8.294, 2.97, 7.846], [0.562, 2.075, 11.758], [4.367, 9.556, 10.042], [8.001, 0.454, 5.75], [0.483, 0.132, 5.952], [3.167, 1.306, 5.773], [6.786, 10.088, 5.012], [8.024, 4.979, 6.163], [3.054, 4.981, 11.414], [7.26, 5.95, 11.338], [8.148, 4.696, 11.854], [7.524, 7.674, 7.027], [7.779, 2.079, 5.571], [0.487, 0.898, 7.399], [6.895, 8.889, 9.367], [9.608, 5.098, 12.496], [7.997, 10.326, 7.279], [5.934, 3.531, 6.553], [3.774, 6.914, 5.983], [8.229, 2.597, 9.455], [2.022, 2.118, 11.026], [2.003, 8.698, 11.172], [7.532, 3.424, 6.495], [4.567, 5.38, 11.909], [3.947, 5.738, 8.734], [5.308, 9.598, 5.623], [4.627, 8.132, 5.271], [0.841, 7.464, 6.374], [4.285, 0.281, 5.205], [6.868, 1.881, 10.072], [6.477, 10.206, 11.548], [10.226, 10.111, 11.489], [9.794, 1.155, 11.318], [4.343, 5.45, 5.519], [10.357, 6.74, 9.031], [5.7, 6.223, 11.052], [8.432, 3.841, 10.495], [1.799, 5.567, 12.24], [2.928, 3.375, 11.441], [2.876, 5.621, 9.919], [8.43, 1.395, 12.168], [1.712, 0.873, 5.14], [0.296, 5.968, 11.828], [7.249, 4.146, 13.071], [3.796, 3.113, 21.981], [6.647, 8.349, 18.654], [2.768, 3.092, 18.404], [8.996, 8.36, 23.936], [1.507, 8.499, 18.493], [10.293, 3.109, 23.564], [2.382, 8.361, 22.463], [5.045, 3.109, 23.566], [6.517, 10.109, 22.174], [6.601, 1.361, 18.766], [1.925, 1.354, 16.46], [9.045, 6.608, 21.978], [9.356, 10.115, 19.829], [8.996, 1.362, 23.936], [10.293, 6.608, 23.564], [10.294, 10.108, 23.565], [7.63, 1.359, 22.46], [1.483, 4.761, 18.532], [2.503, 6.638, 18.404], [4.086, 3.132, 19.892], [5.564, 3.094, 18.355], [9.045, 10.108, 21.979], [3.747, 8.362, 23.939], [6.636, 4.881, 18.65], [9.103, 1.27, 16.297], [3.747, 4.866, 23.94], [2.381, 4.862, 22.464], [4.005, 6.619, 19.822], [1.418, 8.753, 16.402], [0.937, 4.859, 23.986], [3.747, 1.362, 23.938], [8.996, 4.861, 23.937], [1.268, 6.611, 22.175], [7.955, 8.183, 16.8], [9.047, 3.109, 21.978], [6.19, 8.358, 23.984], [10.456, 1.348, 20.14], [6.518, 3.109, 22.175], [8.039, 10.267, 18.193], [5.044, 10.108, 23.565], [1.446, 1.373, 18.601], [7.884, 8.538, 20.281], [6.189, 1.359, 23.987], [7.932, 6.607, 18.662], [1.267, 3.109, 22.177], [1.268, 10.111, 22.176], [7.631, 4.859, 22.46], [7.911, 1.334, 20.31], [2.38, 1.36, 22.464], [9.436, 6.518, 19.935], [10.456, 8.261, 19.878], [7.63, 8.36, 22.461], [4.082, 10.092, 19.893], [2.664, 4.848, 20.284], [5.188, 1.365, 20.195], [3.796, 10.11, 21.98], [5.044, 6.608, 23.564], [6.517, 6.609, 22.174], [3.796, 6.612, 21.98], [7.92, 4.713, 20.282], [6.981, 10.344, 15.358], [0.938, 8.36, 23.988], [0.222, 10.176, 18.3], [2.655, 1.354, 20.308], [9.385, 3.071, 19.863], [5.163, 4.897, 20.102], [0.019, 4.832, 20.09], [0.938, 1.358, 23.988], [10.357, 6.271, 17.946], [6.189, 4.858, 23.986], [5.168, 8.327, 20.102], [3.145, 1.331, 14.3], [7.035, 2.678, 15.376], [1.891, 4.497, 16.443], [2.75, 10.114, 18.395], [1.634, 9.519, 13.99], [9.567, 9.316, 14.972], [6.013, 3.166, 13.992], [2.751, 2.991, 15.29], [8.066, 2.936, 18.259], [5.483, 6.618, 18.277], [4.393, 3.617, 14.81], [5.861, 1.934, 12.661], [1.617, 3.686, 14.138], [0.234, 3.07, 18.291], [0.803, 5.052, 15.101], [2.544, 10.447, 15.294], [1.676, 6.623, 14.614], [9.791, 4.0, 15.546], [9.838, 6.658, 15.31], [8.445, 10.046, 16.154], [7.678, 5.007, 16.754], [5.564, 10.128, 18.375], [3.976, 9.656, 15.747], [2.657, 8.396, 20.301], [8.517, 3.103, 16.346], [8.813, 6.466, 16.803], [0.691, 8.094, 14.872]]}, "structure_after_r2SCAN": {"cell_angstrom": [10.5, 10.5, 29.0], "elements": "O Si O Si O O O O O O Si O Si O O O O Si O Si O O O Si O O Si O O O O Si Si Si O O Si O Si O O O O O O O Si Si Si O Si O Si Si O Si O O O O Si O Si Si O O O O O O Si O O Hf O O Hf Hf Hf Hf O Hf O O Hf O Hf Hf Hf Hf O Hf O O O Hf O O Hf Hf O O O O O O O O O O O Hf Hf O O O O O Hf O Hf Hf O Hf Hf O O O Hf O O O O O O O Hf O O O O O O O O O O O O Ti Ti O O O O O O Ti W O O O W O O O O Ti Ti Ti", "tags": "01110011101001001010010001100110000011100011000111010000011110111111101121121222211212222111122112211222212212121121222121121112222112111112121111111111111111111111111111", "positions_angstrom": [[3.092, 1.121, 7.378], [0.458, 8.652, 11.128], [5.385, 5.893, 9.494], [5.875, 9.091, 10.575], [2.183, 6.984, 5.587], [3.866, 6.94, 7.627], [1.769, 2.182, 9.407], [10.222, 8.173, 9.751], [2.868, 0.732, 11.321], [9.058, 6.115, 8.296], [2.917, 9.87, 10.438], [5.565, 9.463, 7.22], [1.804, 0.98, 8.343], [0.238, 5.701, 10.22], [3.583, 2.873, 5.564], [0.832, 9.074, 6.225], [9.508, 1.534, 9.758], [8.568, 6.41, 6.786], [2.009, 10.087, 9.114], [7.041, 9.083, 7.781], [3.903, 4.361, 7.861], [0.14, 7.492, 12.235], [1.005, 6.893, 7.898], [4.42, 4.039, 6.347], [9.868, 6.897, 5.896], [5.539, 7.76, 11.395], [7.016, 1.157, 11.618], [9.535, 0.22, 5.217], [8.294, 2.97, 7.846], [0.638, 2.097, 11.766], [4.442, 9.599, 10.036], [8.001, 0.454, 5.75], [0.483, 0.132, 5.952], [3.167, 1.306, 5.773], [6.786, 10.088, 5.012], [8.024, 4.979, 6.163], [3.061, 4.963, 11.412], [7.217, 5.877, 11.377], [8.157, 4.659, 11.851], [7.524, 7.674, 7.027], [7.779, 2.079, 5.571], [0.487, 0.898, 7.399], [6.924, 8.856, 9.356], [9.594, 5.101, 12.464], [7.997, 10.326, 7.279], [5.934, 3.531, 6.553], [3.774, 6.914, 5.983], [8.273, 2.562, 9.451], [2.083, 2.115, 11.006], [2.096, 8.655, 11.126], [7.532, 3.424, 6.495], [4.532, 5.407, 11.937], [3.947, 5.738, 8.734], [5.308, 9.598, 5.623], [4.627, 8.132, 5.271], [0.841, 7.464, 6.374], [4.285, 0.281, 5.205], [6.95, 1.79, 10.087], [6.597, 10.112, 11.564], [10.388, 10.106, 11.466], [9.912, 1.138, 11.293], [4.343, 5.45, 5.519], [10.367, 6.718, 9.034], [5.678, 6.197, 11.07], [8.431, 3.811, 10.489], [1.764, 5.407, 12.312], [3.021, 3.361, 11.346], [2.872, 5.649, 9.934], [8.559, 1.324, 12.159], [1.712, 0.873, 5.14], [0.302, 5.923, 11.82], [7.39, 4.071, 13.136], [4.786, 2.704, 21.994], [7.602, 7.921, 18.67], [3.715, 2.694, 18.389], [9.986, 7.951, 23.949], [2.481, 8.086, 18.55], [11.283, 2.7, 23.577], [3.372, 7.952, 22.476], [6.035, 2.7, 23.578], [7.506, 9.7, 22.187], [7.566, 0.969, 18.773], [2.832, 0.912, 16.514], [10.035, 6.199, 21.991], [10.327, 9.709, 19.846], [9.986, 0.953, 23.949], [11.283, 6.199, 23.577], [11.284, 9.699, 23.578], [8.62, 0.95, 22.473], [2.422, 4.363, 18.551], [3.464, 6.225, 18.421], [5.041, 2.724, 19.888], [6.509, 2.685, 18.362], [10.035, 9.699, 21.992], [4.737, 7.953, 23.952], [7.602, 4.462, 18.656], [10.056, 0.946, 16.312], [4.736, 4.457, 23.953], [3.37, 4.453, 22.477], [4.979, 6.201, 19.828], [2.52, 8.388, 16.451], [1.927, 4.45, 23.999], [4.736, 0.953, 23.951], [9.986, 4.452, 23.95], [2.258, 6.202, 22.188], [8.958, 7.806, 16.828], [10.036, 2.7, 21.99], [7.18, 7.949, 23.997], [11.42, 0.939, 20.149], [7.508, 2.7, 22.188], [9.021, 9.894, 18.198], [6.034, 9.699, 23.578], [2.398, 0.965, 18.639], [8.868, 8.121, 20.28], [7.179, 0.95, 24.0], [8.88, 6.19, 18.661], [2.257, 2.7, 22.19], [2.258, 9.702, 22.189], [8.621, 4.45, 22.473], [8.882, 0.938, 20.313], [3.37, 0.952, 22.477], [10.381, 6.136, 19.94], [11.437, 7.862, 19.929], [8.62, 7.951, 22.474], [5.073, 9.689, 19.911], [3.638, 4.433, 20.292], [6.168, 0.965, 20.204], [4.786, 9.701, 21.993], [6.034, 6.199, 23.577], [7.506, 6.2, 22.186], [4.786, 6.203, 21.993], [8.886, 4.307, 20.292], [8.045, 9.935, 15.324], [1.928, 7.95, 24.001], [1.177, 9.75, 18.305], [3.639, 0.967, 20.322], [10.331, 2.673, 19.86], [6.141, 4.489, 20.105], [0.973, 4.452, 20.083], [1.928, 0.95, 24.001], [11.31, 5.944, 17.957], [7.179, 4.449, 23.999], [6.148, 7.911, 20.121], [3.971, 0.97, 14.344], [7.964, 2.317, 15.295], [2.666, 4.077, 16.454], [3.717, 9.713, 18.441], [2.716, 9.023, 14.022], [10.677, 8.965, 15.108], [6.633, 2.816, 14.176], [3.534, 2.552, 15.422], [9.006, 2.569, 18.244], [6.441, 6.212, 18.282], [5.204, 3.212, 15.243], [6.096, 1.808, 12.762], [2.584, 3.311, 14.114], [1.185, 2.665, 18.319], [1.741, 4.684, 15.008], [3.535, 10.027, 15.336], [2.741, 6.22, 14.683], [10.677, 3.621, 15.378], [10.856, 6.28, 15.295], [9.473, 9.703, 16.204], [8.658, 4.637, 16.739], [6.546, 9.716, 18.402], [5.055, 9.388, 15.737], [3.642, 7.981, 20.314], [9.428, 2.773, 16.27], [9.785, 6.11, 16.789], [1.754, 7.689, 14.962]]}, "run_times": ["melt and quench of 2 cells with the learned potential PET-MAD, 64 runs (170 atoms): 3,708 to 6,446 s each on 4 vCPUs (AMD EPYC).", "r²SCAN relaxation, 128 runs (170 atoms): 111 to 1,023 s each on 16 vCPUs (AMD EPYC, Intel Xeon).", "HSE06 single point, 4 runs (170 atoms): 633 to 946 s each on 16 vCPUs (AMD EPYC, Intel Xeon)."]}